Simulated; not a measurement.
{"formula": "Mg2GeSe4", "space_group": "Pnma", "property": "point defect", "of": {"defect": "Sb on Ge's site"}, "method": {"name": "DD-RSH-CAM supercell at one k-point, with the atoms held where r²SCAN left them after a search in PBEsol, and corrected for its size", "program": "VASP 6.6.1, with our DFT code for the band gap and the permittivities, and pydefect 0.10.1 for the correction", "known_error": "Seventeen donors' levels were 0.19 eV from measured ones on average, but the six deeper than 0.1 eV were 0.4 off and the worst 1.7."}, "notes": ["Charges from +1 to −1 were calculated, in a supercell of 56 atoms whose images lie 10.1 Å apart. There, at one mean-value k-point, away from Γ, VASP relaxed eleven defect structures with PBEsol, and then, with r²SCAN, the best at each charge that the defect held. A relaxation stops, often at its first step in the second functional, once it is predicted to gain under 4 meV more in the first or 8 meV in the second, and that gain is counted. One that runs out of steps may have up to 50 meV left. The size correction (after Kumagai and Oba) uses a static permittivity of 9.8 to 11.5 by axis.", "Only the nearest neighbours are listed, so longer bonds may be left out.", "The remaining notes are on the crystal's structure and ground state.", "The gap in r²SCAN is typically 20 to 30% too narrow, by our tests."], "caution": "Some of these results are doubtful; see the notes after them.", "structure": {"cell": {"a": 13.503, "b": 7.856, "c": 6.341}, "sites": [["Mg", "4a", 0, 0, 0], ["Mg", "4c", 0.2312, 0.25, 0.4968], ["Ge", "4c", 0.4116, 0.25, 0.9108], ["Se", "4c", 0.0709, 0.25, 0.748], ["Se", "4c", 0.4073, 0.25, 0.2787], ["Se", "8d", 0.168, 0.5157, 0.2458]], "relaxed_in": "r²SCAN", "starting_structure": "a calculated one from the Materials Project"}, "values": {"host_band_gap_eV": 2.93, "stable_charges": [1, 0, -1], "transition_levels": [{"charges": "+1/0", "above_valence_band_eV": 1.94, "below_conduction_band_eV": 0.99}, {"charges": "0/-1", "above_valence_band_eV": 2.11, "below_conduction_band_eV": 0.81}]}, "ground_state": {"method": "r²SCAN", "program": "our DFT code", "energy_above_hull_meV_per_atom": 0, "magnetic_order": "none"}, "notes_on_the_results": {"notes": ["VASP then ran DD-RSH-CAM on three of the defect's structures and on the perfect cell, with the atoms held. Those are the states that were stable in r²SCAN or might become so, and the hybrid hasn't tested any other charge. The valence-band top is the perfect cell's highest level, moved by r²SCAN's step from its k-point to the true top, and the gap of 2.9 eV is DD-RSH-CAM's by our DFT code. DD-RSH-CAM's share of exact exchange falls from 100% at short range to 17% at long range, which is the inverse of the crystal's electronic permittivity, and is half way between at 0.4 Å.", "As the Fermi level rises through the gap, the defect's charge goes from +1 to 0, then −1. (+1/0) lies 1.94 eV above the valence-band top and 0.99 eV below the conduction-band bottom. (0/−1) lies 2.11 eV above the valence-band top and 0.81 eV below the conduction-band bottom.", "Counting from the valence-band top, the study from r²SCAN's energies, in HSE06's gap of 2.4 eV, has (+1/0) at 1.46 eV; (0/−1) at 1.78 eV. That puts (+1/0) 0.97 eV and (0/−1) 0.64 eV below HSE06's conduction-band bottom.", "At a charge of +1, it has 4 Se at 2.48 to 2.52 Å, where Ge had 4 Se at 2.33 to 2.38 Å. At a charge of 0, with one unpaired electron and 87% of the atoms' spin on four Se and one Sb, it has 4 Se at 2.61 Å, where Ge had 4 Se at 2.33 to 2.38 Å. At a charge of −1, it has 4 Se at 2.65 to 2.85 Å, where Ge had 4 Se at 2.33 to 2.38 Å, and lies 0.5 Å off the site, and one Se atom has moved 0.8 Å away from the defect's site.", "The charge 0 is stable by only 0.08 eV, which is within this method's error, so it may not be stable at all.", "The remaining notes are on the crystal's structure and ground state.", "Learned potentials relaxed some other structures of this formula and put them higher, and DFT didn't calculate them, so one may still be lower."]}, "run_times": {"this_property": ["Our DFT code, r²SCAN DFPT permittivity and Born charges with their ground state (28 atoms, 24 k-points, further k-points of its own for the field's response): 1.8 min on 16 vCPUs (AMD EPYC).", "Our DFT code, RPA@r²SCAN dielectric matrix at one q-point with its ground state (28 atoms, 2 k-points, 2,806 empty bands, 100 eV screening cutoff): 2.4 min on 16 vCPUs (AMD EPYC).", "Our DFT code, DD-RSH-CAM single point (28 atoms, 18 k-points): 1.9 min on 32 vCPUs (AMD EPYC).", "Our DFT code, DD-RSH-CAM's screened stand-in single point with band energies (28 atoms, 18 k-points, bands at 1 k-point): 5.2 min on 32 vCPUs (AMD EPYC).", "Our DFT code, r²SCAN single point (28 atoms, 18 k-points): 24 s on 4 vCPUs (AMD EPYC).", "Our DFT code, HSE06 single point with band energies (28 atoms, 18 k-points, bands at 1 k-point): 2.7 min on 32 vCPUs (AMD EPYC).", "Our DFT code, r²SCAN single point with band energies (28 atoms, 32 k-points, bands at 4 k-points): 13 s on 16 vCPUs (AMD EPYC).", "Our DFT code, r²SCAN DFPT Γ-point phonons, permittivity and Born charges with their ground state (28 atoms, 24 k-points, further k-points of its own for the field's response): 5.5 min on 16 vCPUs (AMD EPYC).", "pydefect, finite-size charge corrections, 12 runs: 2 to 3 s each on 4 vCPUs, summing to 32 s.", "Its runs, timed or not, include those on the perfect crystal, and the semilocal search for the defect's structures."]}}